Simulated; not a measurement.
{"formula": "YIr4B4", "space_group": "P4_2/n", "property": "Seebeck coefficient against doping and temperature", "of": {"carriers": "holes"}, "method": {"name": "Boltzmann equation at a constant relaxation time, on HSE06's bands with spin–orbit coupling, as our own script fitted them to its levels and r²SCAN's", "program": "The DFT code and BoltzTraP2 26.3.1", "known_error": "In our tests on five undoped semimetals at 300 K, it had the wrong sign in two, and missed the measured coefficients by 8 to 79 μV/K, while it gave another, Fe₂VAl, a false gap of about 1 eV. In later tests with the DFT code on ScAs and WSi₂, whose bands overlap by over 1 eV, it had the right signs, and missed their small coefficients by up to 7 μV/K. Our only test on a doped crystal whose bands overlap by over 0.1 eV in r²SCAN was Cu₃SbSe₄, which is really a semiconductor, and there it missed measured coefficients by up to 370 μV/K."}, "notes": ["Each mass is that of one parabolic band with as many holes and the same conductivity or Seebeck coefficient. Those are of the holes alone, and count the undoped crystal's own among them. The Seebeck mass is null where no such band was found.", "The values without an axis are for grains of all orientations side by side.", "While one sign of carrier conducts, the coefficient depends on how the relaxation time changes with energy, and not on its length. The second set of values has scattering in proportion to the density of states, which in doped crystals missed measurements by more, nearly always falling short, and sometimes had the wrong sign. Among undoped semimetals it had the measured sign in CoSi, NbP, NbAs, TaAs and ScAs, but on r²SCAN's bands not in Fe₂VAl.", "Doping only moves the Fermi level in the static crystal's bands, which is crude at 10²¹ per cm³. Phonon drag and polarons are left out, and whether the crystal can be so doped or so heated isn't calculated."], "caution": "Some of these results are doubtful; see the notes after them.", "values": {"net_doping_per_cm3": [1e+18, 1e+19, 1e+20, 1e+21], "seebeck_coefficient_microvolt_per_K": {"300 K": [10, 10, 9, 0], "600 K": [12, 12, 11, 6], "900 K": [14, 14, 14, 13]}, "seebeck_coefficient_with_scattering_by_density_of_states_microvolt_per_K": {"300 K": [-5, -5, -5, 5], "600 K": [-3, -3, -2, 1], "900 K": [0, 0, 0, -2]}, "seebeck_coefficient_by_axis_microvolt_per_K": {"a": {"300 K": [5, 5, 5, -3], "600 K": [-4, -4, -4, -5], "900 K": [-14, -14, -14, -11]}, "c": {"300 K": [12, 12, 11, 2], "600 K": [17, 17, 17, 10], "900 K": [25, 25, 24, 21]}}, "conductivity_over_relaxation_time_1e18_per_ohm_m_s": {"300 K": [110, 110, 120, 120], "600 K": [110, 110, 110, 120], "900 K": [110, 110, 110, 120]}, "conductivity_over_relaxation_time_by_axis_1e18_per_ohm_m_s": {"a": {"300 K": [45, 45, 45, 46], "600 K": [45, 45, 45, 44], "900 K": [46, 46, 46, 45]}, "c": {"300 K": [250, 260, 260, 270], "600 K": [250, 250, 250, 260], "900 K": [240, 240, 240, 260]}}, "undoped_seebeck_coefficient_microvolt_per_K": {"300 K": 10, "600 K": 12, "900 K": 14}, "undoped_seebeck_coefficient_with_scattering_by_density_of_states_microvolt_per_K": {"300 K": -6, "600 K": -3, "900 K": 0}, "undoped_seebeck_coefficient_by_axis_microvolt_per_K": {"a": {"300 K": 5, "600 K": -4, "900 K": -14}, "c": {"300 K": 12, "600 K": 17, "900 K": 25}}, "undoped_conductivity_over_relaxation_time_1e18_per_ohm_m_s": {"300 K": 110, "600 K": 110, "900 K": 110}, "undoped_conductivity_over_relaxation_time_by_axis_1e18_per_ohm_m_s": {"a": {"300 K": 45, "600 K": 45, "900 K": 46}, "c": {"300 K": 250, "600 K": 250, "900 K": 240}}, "undoped_carriers_of_each_sign_per_cm3": {"300 K": 3.4e+21, "600 K": 3.4e+21, "900 K": 3.4e+21}, "fermi_level_below_the_valence_band_top_eV": {"300 K": [0.73, 0.73, 0.74, 0.8], "600 K": [0.73, 0.73, 0.74, 0.8], "900 K": [0.72, 0.72, 0.73, 0.79]}, "conductivity_mass_in_electron_masses": {"300 K": [1.6, 1.6, 1.6, 1.7], "600 K": [1.6, 1.6, 1.6, 1.8], "900 K": [1.7, 1.7, 1.7, 1.8]}, "seebeck_mass_in_electron_masses": {"300 K": [1.3, 1.3, 1.3, null], "600 K": [0.93, 0.93, 0.92, 0.72], "900 K": [0.95, 0.95, 0.95, 0.99]}, "highest_power_factor_over_relaxation_time_1e10_W_per_m_K2_s": {"300 K": 1.2, "600 K": 1.5, "900 K": 2.1}, "doping_at_that_power_factor_per_cm3": {"300 K": 1e+17, "600 K": 1e+17, "900 K": 5e+19}, "seebeck_coefficient_at_that_power_factor_microvolt_per_K": {"300 K": 10, "600 K": 12, "900 K": 14}, "overlap_of_these_bands_eV": 1.56}, "structure": {"origin_choice": 2, "cell": {"a": 7.604, "c": 3.961}, "sites": [["Y", "2a", 0.25, 0.25, 0.25], ["Ir", "8g", 0.0894, 0.6408, 0.1378], ["B", "8g", 0.0274, 0.9072, 0.1396]], "relaxed_in": "r²SCAN", "starting_structure": "a calculated one from the Materials Project"}, "ground_state": {"method": "r²SCAN", "program": "dft", "energy_above_hull_meV_per_atom": 0, "magnetic_order": "none"}, "notes_on_the_results": {"notes": ["The bands are r²SCAN's, corrected by a fit to HSE06's own levels at 51 k-points. Near the edges the fit misses a point that is left out of it by about 6 meV, on average.", "The bands have an overlap of 1.56 eV, against an overlap of 1.24 eV in r²SCAN with spin–orbit coupling. A narrow gap or an overlap can change much with the method, and these results with it.", "Within 0.3 eV of their top, the valence bands have maxima at X (2 valleys). Valleys with a barrier of under 15 meV between them count as one.", "BoltzTraP2 interpolated the bands from 703 k-points that symmetry leaves distinct, and misses further points in and around the overlap by about 2 meV.", "If the real crystal has a gap, even HSE06 may leave it too narrow or closed, since the structure was relaxed without one, which can move the bonds that set it.", "The undoped crystal's own electrons and holes change the coefficient by 10 μV/K or more up to 10²¹ per cm³ at 300 K, up to 10²¹ at 600 K and up to 10²¹ at 900 K, and the second set's often at heavier doping and lower temperature too. Those values hang on the overlap, and on giving electrons and holes the same relaxation time.", "The undoped values hang on the overlap, and the coefficient above all on the assumption that electrons and holes have the same relaxation time. At 300 and 600 K the two sets disagree even in its sign, so the bands alone don't settle it.", "The highest power factor is sought among the dopings of 10¹⁷ to 10²¹ per cm³ that give the coefficient the carriers' own sign, and leave the Fermi level within 0.5 eV of the overlap. At 300 and 600 K it is still rising at one of those limits. At 300, 600 and 900 K its coefficient is under 100 μV/K in size, so the carriers' own conduction of heat would leave a poor thermoelectric."]}, "run_times": {"this_property": ["r²SCAN+SOC single point with band energies, 16 runs (18 atoms, 216 k-points): from 25 s (bands at 9 k-points) to 53 s (bands at 67 k-points) on 16 vCPUs (AMD EPYC), summing to 11 min.", "Gaussian-process model of a hybrid's correction to the bands, 4 runs: 1 to 2 s each on 4 vCPUs (AMD EPYC), summing to 5 s.", "HSE06+SOC single point with band energies, 7 runs (18 atoms, 45 k-points, bands at 6 k-points, light settings): 5.1 to 6.5 min each on 32 vCPUs (AMD EPYC), summing to 41 min.", "BoltzTraP2, band interpolation and Boltzmann transport (18 atoms, 17 bands, 703 irreducible k-points): 19 s on 4 vCPUs (AMD EPYC).", "BoltzTraP2, band interpolation and search for valleys (18 atoms, 17 bands, 703 irreducible k-points): 13 s on 4 vCPUs (AMD EPYC).", "Together these used 25 vCPU-hours."]}}